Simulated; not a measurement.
{"molecule": "NiH(dmamp)", "what": "The cross section and rate for the ionisation of (1-dimethylamino-2-methyl-2-propoxo)hydridonickel by electrons, with its polarisability, in the gas", "formula": "C6H15NNiO", "ligands": {"dmamp": "1-dimethylamino-2-methyl-2-propoxo"}, "about": "Each species is calculated as one molecule in vacuum, in its lowest form found. Molecules are chosen to fill series, and some have never been made.", "series": ["The ions of Ni(dmamp)X, in the gas", "The ions of NiHX, in the gas", "The ions of NiH₂₋ₙ(dmamp)ₙ, in the gas"], "method": {"structure": "The lowest form found of the neutral, a triplet, from starts that the learned potential OrbMol-v2 proposed. It was relaxed in ωB97X-D3(BJ), in PySCF.", "cross_section": "The binary-encounter-Bethe (BEB) model of Kim and Rudd (Phys. Rev. A 50, 3954), a formula with no fitted constant, on the binding and kinetic energies of Hartree–Fock orbitals from PySCF 2.15.1. Those are in def2-TZVP. The level with the largest share (72%) of the orbital that ωB97X-D3(BJ)'s ion lacks is moved to ωB97M-V's vertical ionisation energy, as is any that lies above that, and the others keep Hartree–Fock's energies, which are often too deep. The rates depend strongly on those levels, so they're rougher than the peak. It's the total over all the ions that a collision gives, but leaves out excitation followed by autoionisation. Orbitals of like energies are listed together. Atoms beyond Ne have that basis uncontracted, and SBKJC core potentials, after Huo and Kim (Chem. Phys. Lett. 319, 576). Ionisation from those cores is left out.", "on_G₀W₀'s_levels": "The same sum, on ωB97X-D3(BJ)'s orbitals in that basis, with their binding energies from PySCF's G₀W₀ (density-fitted, by analytic continuation), and with no level moved. Each estimates a band of the photoelectron spectrum, without spin–orbit coupling, though beyond about 20 eV a real band often breaks up into satellites. Levels that DFT puts deeper than 40 eV only keep DFT's energies, and are marked so. A level's make-up is Löwdin's, in the free atoms' orbitals. Each spin has levels of its own, which only roughly stand for the ion's multiplets.", "dipole_and_polarisability": "ωB97M-V without its VV10 term, in PySCF, with all electrons in x2c-TZVPPall and diffuse functions. The polarisability is the electronic part alone, from the dipole in small static fields."}, "checks_against_measurements": ["On 1 measured peak cross section of a transition metal's compound, BEB on Hartree–Fock's levels is off by 0.30 Å² (2.0%), but that is too few to judge. BEB on G₀W₀'s levels is off by 9.7%.", "The rates, and the cross sections away from the peak, aren't checked.", "On 23 measured first photoelectron bands of transition metals' compounds (mostly closed shells), G₀W₀ is off by a mean of 0.25 eV (2.6%) and at most 0.7 eV, which passes the limit of 5% that was set beforehand. Their deeper levels aren't checked.", "On 16 measured polarisabilities (of hydrides, halides, three metallocenes and OsO4), ωB97M-V is off by a mean of 0.31 Å³ (3.6%), which passes the limit of 6% that was set beforehand, as do its trends. It had no case like this one, so this counts as unchecked."], "doubts": ["Some of these results are doubtful; see the notes after them."], "vertical_ionisation_energy_eV": {"ωB97M-V": 8.47, "PBE0-D3(BJ)": 8.21, "r²SCAN-D4": 7.76, "B2GP-PLYP-D3(BJ)": 8.67}, "Hartree–Fock_orbitals_[binding_eV,kinetic_eV,electrons]": [[9.9, 32.7, 1, "moved to the ionisation energy"], [10.4, 40.9, 1], [10.5, 47.4, 1], [10.5, 58.9, 1], [10.8, 64.3, 1], [11.1, 56.1, 1], [11.8, 43.7, 2], [13.2, 40.3, 4], [13.3, 62.2, 1], [13.5, 47.3, 1], [13.7, 32.9, 2], [14.6, 32.7, 4], [15.1, 69.2, 1], [15.4, 33.6, 2], [15.4, 86.6, 1], [15.6, 49.8, 1], [15.6, 135.9, 1], [15.7, 37.3, 1], [16.0, 45.6, 1], [16.0, 119.9, 1], [16.1, 107.5, 1], [16.3, 38.2, 1], [16.6, 88.4, 1], [16.8, 123.1, 1], [17.4, 97.4, 1], [17.8, 110.3, 1], [18.0, 42.7, 1], [18.0, 172.0, 1], [18.2, 52.2, 1], [18.4, 153.0, 1], [18.7, 33.2, 1], [18.8, 158.0, 1], [18.9, 105.5, 1], [19.5, 144.8, 1], [20.0, 241.2, 1], [20.3, 42.9, 1], [20.9, 116.7, 1], [22.9, 39.0, 1], [23.0, 43.2, 1], [25.1, 35.0, 2], [26.1, 37.2, 2], [26.7, 36.6, 2], [28.2, 42.9, 2], [34.1, 55.1, 2], [35.1, 57.6, 2], [85.3, 125.7, 3], [92.3, 127.6, 3], [131.9, 66.3, 1], [137.9, 66.9, 1], [306.1, 436.0, 12], [424.6, 601.9, 2], [557.2, 794.4, 2]], "BEB_cross_section_Å²": {"10 eV": 0.151, "12 eV": 0.642, "15 eV": 2.13, "20 eV": 6.13, "30 eV": 12.6, "50 eV": 18.8, "70 eV": 20.6, "100 eV": 20.7, "200 eV": 17.4, "500 eV": 10.8, "1000 eV": 6.7}, "its_peak": {"eV": 86, "Å²": 20.9}, "BEB_rate_coefficient_for_Maxwellian_electrons_m³_per_s": {"kT = 2 eV": {"value": 4e-16, "with_the_methods'_highest_and_lowest_ionisation_energies": [3.8e-16, 5e-16]}, "kT = 3 eV": {"value": 3.3e-15, "with_the_methods'_highest_and_lowest_ionisation_energies": [3.2e-15, 3.7e-15]}, "kT = 5 eV": {"value": 2.2e-14, "with_the_methods'_highest_and_lowest_ionisation_energies": [2.2e-14, 2.4e-14]}, "kT = 10 eV": {"value": 1.3e-13, "with_the_methods'_highest_and_lowest_ionisation_energies": [1.3e-13, 1.3e-13]}}, "on_G₀W₀'s_levels": {"G₀W₀_levels_[binding_eV,kinetic_eV,electrons,make-up]": [[8.7, 74.3, 1, "36% H 1s"], [9.1, 52.3, 1, "56% O 2p, 22% H 1s"], [9.1, 81.0, 1, "63% O 2p"], [9.3, 76.6, 1, "59% O 2p"], [9.4, 56.6, 1, "59% O 2p"], [9.5, 106.9, 1, "40% Ni 3d, 33% H 1s"], [10.1, 206.6, 1, "80% Ni 3d"], [10.2, 131.9, 1, "46% Ni 3d, 28% N 2p"], [10.5, 72.5, 1, "26% H 1s, 23% N 2p"], [10.5, 155.8, 1, "58% Ni 3d"], [11.2, 122.7, 1, "45% Ni 3d, 31% C 2p"], [11.3, 173.1, 1, "60% Ni 3d"], [11.8, 173.1, 1, "66% Ni 3d, 22% C 2p"], [11.9, 114.3, 1, "37% Ni 3d, 37% C 2p"], [12.0, 74.7, 1, "51% C 2p, 21% H 1s"], [12.3, 40.1, 1, "58% C 2p, 28% H 1s"], [12.3, 70.2, 1, "37% C 2p, 22% H 1s"], [12.6, 96.6, 2, "35% C 2p, 30% Ni 3d"], [12.9, 60.2, 1, "39% C 2p, 25% H 1s"], [12.9, 112.0, 1, "37% Ni 3d, 29% C 2p"], [13.0, 34.9, 1, "54% C 2p, 35% H 1s"], [13.4, 80.4, 1, "44% C 2p, 28% H 1s"], [13.4, 140.4, 2, "51% Ni 3d, 24% C 2p"], [13.8, 32.0, 2, "55% C 2p, 35% H 1s"], [13.8, 39.9, 1, "54% C 2p, 35% H 1s"], [14.5, 45.6, 1, "51% C 2p, 29% H 1s"], [14.6, 32.6, 3, "58% C 2p, 29% H 1s"], [14.6, 54.2, 1, "51% C 2p, 20% H 1s"], [14.7, 38.0, 1, "56% C 2p, 31% H 1s"], [15.2, 34.2, 2, "57% C 2p, 24% H 1s"], [15.2, 50.5, 1, "51% C 2p, 23% H 1s"], [15.3, 44.8, 1, "52% C 2p, 20% H 1s"], [16.6, 37.6, 3, "47% C 2p"], [16.7, 33.0, 1, "49% C 2p, 22% H 1s"], [17.1, 30.4, 2, "47% C 2p, 22% N 2p"], [18.2, 43.5, 2, "34% C 2p"], [20.6, 40.1, 2, "32% H 1s, 26% C 2s"], [22.3, 35.8, 2, "47% C 2s, 32% H 1s"], [23.0, 38.3, 2, "45% C 2s, 26% H 1s"], [23.7, 37.6, 2, "46% C 2s, 30% H 1s"], [24.5, 44.8, 2, "46% C 2s"], [29.0, 60.4, 2, "36% O 2s"], [29.8, 52.4, 2, "26% C 2s, 24% N 2s"], [73.6, 125.4, 3, "100% Ni 3p", "DFT's"], [76.3, 126.6, 3, "100% Ni 3p", "DFT's"], [114.6, 66.0, 1, "99% Ni 3s", "DFT's"], [117.2, 66.4, 1, "99% Ni 3s", "DFT's"], [280.2, 435.5, 12, "99% C 1s", "DFT's"], [393.7, 601.4, 2, "100% N 1s", "DFT's"], [521.4, 793.9, 2, "100% O 1s", "DFT's"]], "BEB_cross_section_Å²": {"10 eV": 0.227, "12 eV": 0.981, "15 eV": 2.94, "20 eV": 7.65, "30 eV": 15.0, "50 eV": 21.9, "70 eV": 23.9, "100 eV": 24.0, "200 eV": 20.2, "500 eV": 12.6, "1000 eV": 7.83}, "its_peak": {"eV": 86, "Å²": 24.2}, "BEB_rate_coefficient_for_Maxwellian_electrons_m³_per_s": {"kT = 2 eV": 5.6e-16, "kT = 3 eV": 4.3e-15, "kT = 5 eV": 2.8e-14, "kT = 10 eV": 1.5e-13}, "agreement": "Its first level, at 8.70 eV, is 3% above ωB97M-V's vertical ionisation energy. Its peak is 16% above that on Hartree–Fock's levels, and its rate at kT = 3 eV is 33% above theirs."}, "in_ωB97M-V": {"dipole_moment_D": 4.47, "mean_polarisability_Å³": 17.1}, "atoms_in_ωB97X-D3(BJ)_Å": "Ni 0.000 0.000 0.000; H 0.877 1.221 0.426; O -1.065 -0.876 -1.170; C -0.500 -2.027 -1.751; C -1.618 -3.025 -2.076; C 0.222 -1.637 -3.050; C 0.436 -2.685 -0.705; N 1.221 -1.683 0.060; C 2.528 -1.394 -0.547; C 1.416 -2.102 1.455; H -2.308 -2.579 -2.807; H -2.192 -3.260 -1.166; H -1.219 -3.963 -2.497; H -0.521 -1.279 -3.778; H 0.926 -0.810 -2.880; H 0.765 -2.488 -3.494; H 1.106 -3.442 -1.152; H -0.209 -3.200 0.021; H 2.403 -1.076 -1.586; H 3.010 -0.578 0.008; H 3.176 -2.291 -0.523; H 1.999 -3.039 1.517; H 1.954 -1.311 1.998; H 0.441 -2.259 1.938", "notes_on_the_results": {"doubts": ["In ωB97M-V, NiH(dmamp)⁺ at the neutral's structure is a mixture of spins (⟨S²⟩ is 1.03, against 0.75 for a pure doublet), and no energy is corrected for that."]}, "run_times": ["ωB97X-D3(BJ) relaxations of a neutral species, with its vibrations, and its single points in four functionals and with spin–orbit coupling, and its ions at that structure, its Hartree–Fock orbitals and its dipole in small fields, in PySCF (24 atoms): 3,729 s on 8 vCPUs (AMD EPYC).", "ωB97X-D3(BJ) single points of a neutral and its cation, with the neutral's Hartree–Fock orbitals and G0W0 levels, in PySCF (24 atoms): 507 s on 8 vCPUs (Intel Xeon)."]}